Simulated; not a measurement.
{"formula": "PdSBr3", "space_group": "C2/c", "property": "Bader charges", "method": {"name": "r²SCAN+rVV10, with Bader's analysis of the density", "program": "our DFT code", "known_error": "In our tests on over 100 crystals, our DFT code's and VASP's mean charges of an element differed by 0.01 e in the median, and by about 0.3 e at most, in perchlorates, where our DFT code's match a calculation with all the electrons."}, "notes": ["Sites are numbered by element in the order of the structure's list, and are given only where an element's atoms differ by 0.05 e or more.", "A Bader charge is not an oxidation state: in a salt it's usually smaller, and in an alloy it also counts how the atoms share the space.", "Our own script averages the atoms' charges, and gives any maximum of the density on a bond between two like atoms of a non-metal or metalloid to those atoms."], "caution": "The crystal's structure or ground state is in some doubt; see the notes after the results.", "values": {"mean_charges_e": {"Pd": 0.63, "S": 0.06, "Br": -0.23}, "charges_of_unlike_sites_e": {"Br1": -0.24, "Br2": -0.26, "Br3": -0.2}, "mean_basin_volumes_Å3": {"Pd": 14.8, "S": 25.0, "Br": 32.3}}, "structure": {"cell": {"a": 6.797, "b": 13.103, "c": 12.706, "beta": 90.36}, "sites": [["Pd", "8f", 0.0694, 0.0753, 0.3836], ["S", "8f", 0.023, 0.2422, 0.1762], ["Br", "8f", 0.1074, 0.1177, 0.9522], ["Br", "8f", 0.1184, 0.3749, 0.5392], ["Br", "8f", 0.2411, 0.0221, 0.2184]], "relaxed_in": "r²SCAN+rVV10", "starting_structure": "a calculated one from the Alexandria database"}, "ground_state": {"method": "r²SCAN+rVV10", "program": "our DFT code", "energy_above_hull_meV_per_atom": 75, "magnetic_order": "none"}, "notes_on_the_results": {"notes": ["The basins leave out 3% of the cell, where the density is under 0.001 electrons per bohr³.", "The remaining notes are on the crystal's structure and ground state.", "Started from a learned potential's guess instead, DFT relaxes the crystal into another form, with space group C2/c and 27.70 Å³ per atom, which is 7 meV per atom lower, and which the energy above the hull doesn't count.", "In r²SCAN+rVV10, a gap as narrow as this crystal's is often half the real one, or less."]}, "run_times": {"this_property": ["Our DFT code, r²SCAN+rVV10 single point with Bader charges (20 atoms, 75 k-points): 24 s on 16 vCPUs (Intel Xeon)."]}}